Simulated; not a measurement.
{"formula": "TiO2", "space_group": "I4_1/amd", "property": "point defect", "of": {"defect": "interstitial Si"}, "method": {"name": "HSE06 supercell at one k-point, with the atoms relaxed from where r²SCAN left them after a search in PBEsol, and corrected for its size, with r²SCAN's changes of energy in a larger supercell of 144 atoms", "program": "VASP 6.6.1, with our DFT code for the band gap and the permittivities, and pydefect 0.10.1 for the correction", "known_error": "This sort of defect wasn't checked systematically, but donors' levels deeper than 0.1 eV were 0.3 eV from measured ones on average, and anion vacancies' 0.5 eV; those tests had no larger supercell and no relaxation in the hybrid. This method failed a later check on impurities of many sorts, though it would have passed without the cases in Ge. It missed 11 of 52 measured levels, and we allowed at most a fifth. With each missed one put at a band edge, it was off by 17% of the gap on average, and a guess of mid-gap by 24%. That leaves out 54 more, which it hadn't settled or hadn't been run for. Of the 33 in hosts other than Ge it missed 2, and was off by 9%, against that guess's 24%."}, "notes": ["Charges from +4 to 0 were calculated, in a supercell of 72 atoms whose images lie 9.6 Å apart. There, at one mean-value k-point, away from Γ, VASP relaxed 22 defect structures with PBEsol, and then, with r²SCAN, the best at each charge that the defect held. A relaxation stops, often at its first step in the second functional, once it is predicted to gain under 4 meV more in the first or 8 meV in the second, and that gain is counted. One that runs out of steps may have up to 50 meV left. The size correction (after Kumagai and Oba) uses a static permittivity of 27 to 57 by axis.", "Only its likeliest places were calculated, so a lower one may have been missed. Only the nearest neighbours are listed, so longer bonds may be left out.", "A shallow level's depth isn't the hybrid's own, since the model takes its mass and permittivity from the study in r²SCAN. In such a compound of Ti, HSE06's gap may be too wide as well as too narrow, and the levels' depths err with it.", "The remaining notes are on the crystal's structure and ground state.", "The gap in r²SCAN is typically 20 to 30% too narrow, by our tests."], "caution": "Some of these results are doubtful; see the notes after them.", "structure": {"origin_choice": 2, "cell": {"a": 3.778, "c": 9.583}, "sites": [["Ti", "4a", 0, 0.75, 0.125], ["O", "8e", 0, 0.25, 0.0823]], "relaxed_in": "r²SCAN", "starting_structure": "a measured one from the Crystallography Open Database"}, "values": {"host_band_gap_eV": 3.67, "stable_charges": [4, 3, 2, 1, 0], "further_charges_may_be_stable": true, "transition_levels": [{"charges": "+4/+3", "above_valence_band_eV": 3.6, "below_conduction_band_eV": 0.07, "kind": "shallow donor"}, {"charges": "+3/+2", "above_valence_band_eV": 3.63, "below_conduction_band_eV": 0.04, "kind": "shallow donor"}, {"charges": "+2/+1", "above_valence_band_eV": 3.65, "below_conduction_band_eV": 0.02, "kind": "shallow donor"}, {"charges": "+1/0", "above_valence_band_eV": 3.67, "below_conduction_band_eV": 0.0, "kind": "shallow donor"}]}, "ground_state": {"method": "r²SCAN", "program": "our DFT code", "energy_above_hull_meV_per_atom": 0, "magnetic_order": "none"}, "notes_on_the_results": {"notes": ["VASP then relaxed the perfect cell and four of the defect's structures in HSE06, on the same lattice. The perfect cell's atoms moved by up to 0.01 Å, which gained 0.03 eV, and the defect's structures were given the same moves beforehand. The valence-band top is the perfect cell's highest level, moved by r²SCAN's step from its k-point to the true top. The gap of 3.67 eV is HSE06's by our DFT code on r²SCAN's structure, plus the 0.03 eV by which relaxing widened it at the cell's k-point.", "With r²SCAN, VASP also relaxed the states that are stable or nearly so in a larger supercell, of 144 atoms whose images lie 12.2 Å apart, and corrected them likewise. That changed their energies by +0.14 eV at +4. HSE06 wasn't run in that cell, and its energies at those charges are given the same changes.", "As the Fermi level rises through the gap, the defect's charge goes from +4 to +3, then +2, then +1, then 0. (+4/+3) is shallow: no deeper state of its electron was found, and a hydrogen-like model with a calculated band mass of 0.63 free-electron masses binds it by roughly 0.069 eV. (+3/+2) is shallow: no deeper state of its electron was found, and a hydrogen-like model with a calculated band mass of 0.63 free-electron masses binds it by roughly 0.039 eV. (+2/+1) is shallow: no deeper state of its electron was found, and a hydrogen-like model with a calculated band mass of 0.63 free-electron masses binds it by roughly 0.017 eV. (+1/0) is shallow: no deeper state of its electron was found, and a hydrogen-like model with a calculated band mass of 0.63 free-electron masses binds it by under 0.01 eV. No negative state was found to be stable in the gap.", "Counting from the valence-band top, the study from r²SCAN's energies, in HSE06's gap of 3.64 eV on r²SCAN's structure, has (+4/+3) shallow, about 0.069 eV from the conduction-band bottom by a hydrogen-like model; (+3/+2) shallow, about 0.039 eV from the conduction-band bottom by a hydrogen-like model; (+2/+1) shallow, about 0.017 eV from the conduction-band bottom by a hydrogen-like model; (+1/0) shallow, under 0.01 eV from the conduction-band bottom by a hydrogen-like model.", "At a charge of +4, it has 5 O at 1.68 to 1.76 Å, and one O atom has moved 0.7 Å towards it.", "The defect's own relaxation in HSE06 gained 0.03 eV at +4, 0.04 eV at +3 and 0.06 eV at +2.", "No run was made at a negative charge, since the search stops where PBEsol shows no level of the defect's own for more electrons, so such a state isn't ruled out.", "These further numbers aren't settled. Another state at a charge of +3 isn't counted, since some of the charge is in a band. If it is counted, then by HSE06's own states, at +4, +3 and +2, (+4/+3) lies 0.11 eV inside the conduction band. The energy of so spread an electron depends on the cell. At its one k-point, the perfect crystal's lowest empty level lies 0.39 eV above the conduction-band bottom, and the electron gains up to 0.16 eV by exchange with itself.", "The functionals r²SCAN and HSE06 agree that this defect can turn positive (a donor level), and that it is stable at a charge of +4, +3, +2, +1 and 0. A level counts here however deep it is, and needn't dope the crystal. Further charges may be stable in each. The defect has no settled list of charges in DD-RSH-CAM. Of the levels that can be compared, (+4/+3) differs most: r²SCAN, HSE06 and DD-RSH-CAM put it 98%, 98% and 88% of the way up their gaps, and differ by 10% of the gap. In r²SCAN and HSE06 it is taken as shallow, with a hydrogen-like model's depth. Levels that aren't settled in DD-RSH-CAM are left out of this comparison, and the functionals may differ more on those. These results aren't independent: each hybrid starts from r²SCAN's structures and spins and tries no other charge, and r²SCAN takes HSE06's band edges.", "Across a series of dopants between the atoms in this crystal, r²SCAN, HSE06 and DD-RSH-CAM mostly agree on the trend of the levels that all three give as values. Among 14 dopants, 55 pairs of those levels have the same charges and lie at least 5% of the gap apart in some functional, and all three put 48 of these pairs in the same order. That leaves out any level that one of them doesn't settle, on which they may agree less. On whether a dopant can turn positive, negative, both or neither anywhere in the gap, they agree for 9 of the 9 whose stable charges all three give."]}, "run_times": {"this_property": ["Our DFT code, r²SCAN single point (6 atoms, 147 k-points): 3 s on 4 vCPUs (AMD EPYC).", "Our DFT code, HSE06 single point with band energies (6 atoms, 147 k-points, bands at 5 k-points): 23 s on 16 vCPUs (AMD EPYC).", "Our DFT code, r²SCAN single point with band energies (6 atoms, 243 k-points, bands at 4 k-points): 7 s on 4 vCPUs (AMD EPYC).", "Our DFT code, r²SCAN DFPT Γ-point phonons, permittivity and Born charges with their ground state (6 atoms, 200 k-points, further k-points of its own for the field's response): 23 s on 4 vCPUs (Intel Xeon).", "pydefect, finite-size charge corrections, 31 runs: 2 to 6 s each on 4 vCPUs, summing to 93 s.", "Its runs, timed or not, include those on the perfect crystal, and the semilocal search for the defect's structures."]}}